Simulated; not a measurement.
{"formula": "Hf6CrSi2", "space_group": "P-62m", "property": "electric field gradients and quadrupole couplings", "method": {"name": "r²SCAN", "program": "dft", "known_error": "In our tests on 74 crystals, none a known magnet or with a U, 83 quadrupole couplings lay typically 10% from the measured ones, but small ones can be far off, and in four salts with nearly degenerate d orbitals Fe's Mössbauer splittings were mostly 1.6 to 3 times too large."}, "notes": ["The gradients are for atoms at rest. Vzz is the tensor's principal value of largest size. A coupling is the size of eQVzz/h, for the isotope's tabulated quadrupole moment Q (Stone, IAEA, INDC(NDS)-0833, 2021). A site's number counts its element's sites in the structure's order.", "Spin–orbit coupling is left out, which can move the gradients at and beside Hf. In our tests it moved some heavy elements' by next to nothing, and Bi's in Bi₂Se₃ by over half.", "The remaining notes are on the crystal's structure and ground state.", "r²SCAN puts the magnetic metals Cr, Fe and Co too low in energy beside many of their compounds, so one that has been made can seem unstable, most of all where that element is among its competing phases.", "r²SCAN can give a metal moments that are too large, or that the real one lacks, and can choose the wrong order."], "caution": "Some of these results are doubtful; see the notes after them.", "values": {"sites": {"Hf1": {"Vzz_1e21_V_per_m2": -10.2, "asymmetry": 0.52, "isotope": "177Hf", "quadrupole_coupling_size_MHz": 834, "highest_NQR_line_MHz": 174}, "Hf2": {"Vzz_1e21_V_per_m2": -1.67, "asymmetry": 0.12, "isotope": "177Hf", "quadrupole_coupling_size_MHz": 136, "highest_NQR_line_MHz": 29.1}, "Cr": {"Vzz_1e21_V_per_m2": 4.9, "asymmetry": 0.03, "Vzz_axis": "along c", "isotope": "53Cr", "quadrupole_coupling_size_MHz": 17.8, "highest_NQR_line_MHz": 8.88}, "Si": {"Vzz_1e21_V_per_m2": 1.43, "asymmetry": 0.06}}}, "structure": {"cell": {"a": 7.357, "c": 3.659}, "sites": [["Hf", "3f", 0.4068, 0, 0], ["Hf", "3g", 0.7448, 0, 0.5], ["Cr", "1a", 0, 0, 0], ["Si", "2d", "1/3", "2/3", 0.5]], "relaxed_in": "r²SCAN", "starting_structure": "a guess, made by putting other elements into a known structure and scaling its cell"}, "ground_state": {"method": "r²SCAN", "program": "dft", "energy_above_hull_meV_per_atom": 145, "magnetic_order": "antiferromagnetic"}, "notes_on_the_results": {"notes": ["By Löwdin's projections, Cr's d orbitals hold 5.19 electrons, and dxy + dx²−y² − (dxz + dyz)/2 − dz² is 0.00, with z along the axis of Vzz. These counts move charge from anions to cations, so they compare only between sites with like neighbours, and to about 0.03 electron. A positive imbalance makes Vzz more positive, but uneven p orbitals, which aren't counted, often outweigh it.", "At Hf1, Hf2 and Si, a coarser mesh of k-points may change the gradient by up to a quarter, or by 0.04 × 10²¹ V/m² where it is small.", "The gradients are those of the magnetic state, whose order, uneven filling of the orbitals or slight distortion can give a site a gradient or an asymmetry that the structure's symmetry forbids. Where it makes a site's atoms differ, the largest is given. Vzz runs from −10.2 to −9.1 at Hf1 and from −1.67 to +0.99 at Hf2. An NQR line leaves out the hyperfine field of that order, which would split it.", "The remaining notes are on the crystal's structure and ground state.", "A non-collinear magnetic order, of which none was calculated, is likely to be lower."]}, "run_times": {"this_property": ["r²SCAN single point with electric field gradients, 2 runs (18 atoms, spin-polarised): 69 s (245 k-points) and 2.5 min (576 k-points) on 16 vCPUs (AMD EPYC).", "r²SCAN single point (18 atoms, 245 k-points, spin-polarised): 1.7 min on 16 vCPUs (AMD EPYC).", "Together these used 86 vCPU-minutes."]}}